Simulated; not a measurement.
{"formula": "KNbO2F2", "space_group": "P2_1/m", "property": "relaxed structure and formation energy", "method": {"name": "r²SCAN", "program": "dft", "known_error": "On oxides and halides in our tests, it missed measured formation enthalpies by 0.07 eV per atom and volumes by 1% on average. Its competing phases and elements may have used any of our builds. Put on one zero, their energies agreed within 0.13 meV per atom in nine of ten, but about one magnetic run in fifty ended in another state."}, "notes": ["A learned potential took the relaxation's first steps, and DFT finished it. No distortion of lower symmetry was looked for, except any that an order of spins or orbitals brings, so the crystal may be unstable against one.", "The hull is built from a list of measured and predicted phases of these elements, in the same method. Most of those were relaxed by a learned potential and then loosely by DFT, which in a few left the potential's cell as it was.", "In our tests the cohesive energies of 22 transition metals missed by 0.4 eV per atom on average, and a compound carries its elements' errors in proportion.", "A label such as O1 counts that element's sites, in the structure's order.", "The formation energy is relative to bcc K, bcc Nb, O₂ molecules and F₂ molecules.", "In a wide-gap oxide of Ti, V, Nb, Ta, Mo or W, the gap in r²SCAN is typically 0 to 15% below the measured edge of absorption, by our tests."], "caution": "Some of these results are doubtful; see the notes after them.", "structure": {"cell": {"a": 4.011, "b": 5.913, "c": 8.15, "beta": 103.77}, "sites": [["K", "2e", 0.3317, 0.25, 0.6476], ["Nb", "2e", 0.0216, 0.25, 0.1529], ["O", "2a", 0, 0, 0], ["O", "2e", 0.5813, 0.25, 0.1689], ["F", "4f", 0.1699, 0.031, 0.3458]], "relaxed_in": "r²SCAN", "before_relaxation": {"source": "a guess, made by putting other elements into another crystal's structure, and relaxing or resizing it with learned potentials", "space_group": "P2_1/c", "cell": {"a": 8.298, "b": 5.904, "c": 7.995, "beta": 104.07}, "sites": [["K", "4e", 0.1378, 0.244, 0.407], ["Nb", "4e", 0.3504, 0.7497, 0.1851], ["O", "4e", 0.334, 0.7377, 0.9564], ["O", "4e", 0.4996, 0.001, 0.2427], ["F", "4e", 0.159, 0.5311, 0.6597], ["F", "4e", 0.1596, 0.5303, 0.1689]]}}, "values": {"formation_energy_eV_per_atom": -3.134, "energy_above_hull_meV_per_atom": 0, "cohesive_energy_eV_per_atom": 5.59, "band_gap_eV": 3.25, "gap_is_direct": false, "least_direct_gap_eV": 3.32, "density_g_per_cm3": 3.57, "volume_Å3_per_atom": 15.65, "magnetic_order": "none", "dimensions_of_bonding": 3, "is_polar": false, "nearest_neighbours_Å": {"Nb–O": 1.8, "Nb–F": 2.01, "K–F": 2.59}, "neighbours": {"K": "6 F (2 at 2.59, 2 at 2.62 and 2 at 2.72 Å) and 2 O at 3.29 Å [4 more O at 3.74 Å]", "Nb": "4 O (1 at 1.80, 2 at 1.92 and 1 at 2.22 Å) and 2 F at 2.01 Å [NbO₄F₂ octahedron, uneven bonds, angles 80 to 101°]", "O1": "2 Nb at 1.92 Å (180° apart)", "O2": "2 Nb at 1.80 and 2.22 Å (173° apart) and 2 K at 3.29 Å", "F": "1 Nb at 2.01 Å and 3 K (1 at 2.59, 1 at 2.62 and 1 at 2.72 Å)"}, "shortest_distances_of_other_pairs_Å": {"K–Nb": 3.81, "Nb–Nb": 3.84}, "lowest_mixture_of_other_formulas": [{"formula": "K2Nb2O3F6", "space_group": "Pnma", "share_of_atoms": 0.433, "formation_energy_eV_per_atom": -3.24, "structure_is_by_analogy": true}, {"formula": "K2NbO2F3", "space_group": "Pnma", "share_of_atoms": 0.356, "formation_energy_eV_per_atom": -3.106}, {"formula": "KNb5O13", "space_group": "Pbcm", "share_of_atoms": 0.211, "formation_energy_eV_per_atom": -2.877, "structure_is_from": "the Materials Project"}], "energy_above_that_mixture_meV_per_atom": -19}, "notes_on_the_results": {"notes": ["The crystal's relaxation began in space group P2_1/c with 24 atoms in the primitive cell, and ended within 0.03 Å of the higher symmetry of space group P2_1/m.", "Through its 4 O and 2 F, Nb shares corners with 4 Nb (Nb–O–Nb 173 to 180°). That count leaves out K.", "Another structure of this formula, one built by analogy with a form of NaNbO₂F₂, in space group P2_1/c, is level with the crystal, and has nearly the same volume.", "No moments survive from a start with parallel spins.", "The band gap is indirect, from the zone-boundary point k = (0.5, 0, 0) to the zone-boundary point k = (0, 0, 0.5). The least direct gap lies at the zone-boundary point k = (0.5, 0, 0). Here k is in the reciprocal axes of the conventional cell."]}, "run_times": {"relaxation_and_ground_state": ["The learned potential PET-MAD, first guess at the structure, which DFT may not use (24 atoms): 12 s on 4 vCPUs (AMD EPYC).", "r²SCAN single point, 3 runs: from 14 s (12 atoms, 216 k-points) to 35 s (24 atoms, 24 k-points, spin-polarised) on 4 vCPUs (Intel Xeon), summing to 66 s.", "r²SCAN relaxation, 2 runs (24 atoms): 9 s (24 k-points, 11 steps) and 15 s (120 k-points, 2 steps) on 16 vCPUs.", "r²SCAN relaxation (12 atoms, 48 k-points, 2 steps): 12 s on 4 vCPUs (Intel Xeon).", "r²SCAN single point with band energies (12 atoms, 48 k-points, bands at 128 k-points): 10 s on 16 vCPUs (Intel Xeon).", "r²SCAN single point with band energies (12 atoms, 48 k-points, bands at 56 k-points): 19 s on 4 vCPUs (Intel Xeon).", "Together these used 16 vCPU-minutes."]}}